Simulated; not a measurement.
{"formula": "Ra2MnNbO6", "space_group": "I4/mmm", "property": "magnetocrystalline anisotropy and orbital moments", "method": {"name": "r²SCAN with spin–orbit coupling, in the projected form, by second variation", "program": "dft", "known_error": "Our tests hardly cover such a crystal, and so don't give its error. r²SCAN has no unique form for spins that can tilt. On 60 random magnets with small cells, in the DFT code but with older PAW data and coarser k-meshes, the spin–orbit part in its multicollinear form, which we trust less, differed from the projected form's by a median of 21%, and had the other sign for 6. In the projected form, second variation came within 10% of self-consistent runs for 56 of the 58 of those that had both."}, "notes": ["These values belong to the calculated collinear order, which may well not be the real one, and another order would have others.", "With so heavy an element, second variation can be a third off a self-consistent result.", "None of the insulators with first-row d³ or high-spin d⁵ ions that we set against measurement had a measured anisotropy over 0.3 meV per magnetic atom. Where the calculated one was larger, PBE and r²SCAN have differed by as much as a factor of two or three.", "The anisotropy is for 0 K, and includes the dipolar energy. We haven't tested the orbital moments against measurements.", "An element's sites are numbered as they come in the structure.", "The remaining notes are on the crystal's structure and ground state.", "Nearly all the compounds of Ra from which the hull is built are copies of like elements' compounds, so a missing competing phase is likelier than usual.", "In our tests on oxides, the gap in r²SCAN with a U missed measured ones by 0.5 eV on average, and was about as often too wide as too narrow.", "r²SCAN+U can choose the wrong magnetic order, or give one to a crystal that really has none."], "caution": "Some of these results are doubtful; see the notes after them.", "values": {"anisotropy_constant_MJ_per_m3": 0.81, "anisotropy_energy_meV_per_magnetic_atom": 0.72, "easy_axis": "c", "direction_is_clear_of_the_known_error": null, "orbital_moments_μB": {"spins along c": {"Mn": -0.023}, "spins along [1 −1 0]": {"Mn": -0.002}}}, "structure": {"cell": {"a": 5.645, "c": 8.876}, "sites": [["Ra", "4d", 0, 0.5, 0.25], ["Mn", "2a", 0, 0, 0], ["Nb", "2b", 0, 0, 0.5], ["O", "4e", 0, 0, 0.2788], ["O", "8h", 0.245, 0.245, 0]], "relaxed_in": "r²SCAN+U (U = 1.7 eV on Mn)", "starting_structure": "a guess, made by putting other elements into another crystal's structure, with its cell estimated from like compounds, by learned potentials and a fit to DFT's volumes"}, "ground_state": {"method": "r²SCAN+U", "program": "dft", "energy_above_hull_meV_per_atom": 29, "magnetic_order": "antiferromagnetic"}, "notes_on_the_results": {"notes": ["In the calculated order, spins are opposed in all of the Mn–Mn pairs at 5.65 Å and in half at 5.97 Å. The real crystal's pattern can be another.", "These values may be far off, even in sign, since it is an insulator whose Mn has 4 of one spin's d orbitals, and none of the other's, over 80% full.", "Spin–orbit coupling is added to the collinear state by second variation. In r²SCAN the spin moments within atomic spheres are Mn ±3.27, O1 ±0.05 μB. This calculation leaves out the U, so its moments and gap differ from the ground state's. Without spin–orbit coupling, and on a rough k-mesh, the gap is about 1.1 eV.", "The easiest direction comes out as c. Spins along [1 −1 0] cost 0.72 meV per magnetic atom more, and along [110], the hardest, 0.72. The barrier between the first two is K = 0.81 MJ/m³. The order has less symmetry than the crystal, and this is for the domain whose spins are reversed by the shortest step along [1 −1 1] and kept by that along [111].", "In meV per magnetic atom, the energy along [1 −1 0] less that along c is made of +0.70 from spin–orbit coupling in second variation and +0.02 from the dipolar fields between the atoms (without a sample's shape). Half the change in each element's spin–orbit energy is Ra +0.00, Mn +0.70, Nb +0.03, O −0.02. That splits what two elements cause together equally between them, and would add up to the first part if second order were exact.", "Orbital moments are means over a site's atoms, projected on orthogonalised (Löwdin) atomic orbitals, in second variation, and positive where parallel to the atom's spin.", "The dipolar part is summed over the spin density of the run without spin–orbit coupling. It leaves out each atom's field on itself, taking an atom to be all the points that lie nearest to it. With touching spheres as the atoms, it would be +0.04 meV per magnetic atom, in place of +0.02.", "In its projected form, r²SCAN sees the spin density only along the direction that is being tested, so a tilt of the spins away from that direction has no exchange field.", "The finest k-mesh has 256 points, with a smearing of 0.05 eV. The directions are compared by their free energies at that smearing. The PAW data and the cutoff, of 594 eV, are the defaults of the DFT code.", "The remaining notes are on the crystal's structure and ground state.", "In rougher runs, whose k-points may differ, another magnetic order lies only 1.0 meV per Mn above the one that is given, and has a gap in r²SCAN+U that is about 0.7 eV wider."]}, "run_times": {"this_property": ["r²SCAN single point (20 atoms, 32 k-points, spin-polarised): 15 s on 4 vCPUs (Intel Xeon).", "NumPy and SciPy, dipolar sum over the spin density: 11 s on 4 vCPUs (Intel Xeon).", "r²SCAN single point with force-theorem magnetic anisotropy, continued from the converged state, 2 runs (20 atoms, 32 k-points, spin-polarised): 51 s and 2.5 min (256-point k-mesh for the non-self-consistent bands) on 4 vCPUs (Intel Xeon).", "Together these used 15 vCPU-minutes."]}}